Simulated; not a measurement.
{"subject": "Diffusion of Y along the coincidence interface of Ru(0001) with β-Si3N4(0001)", "series": ["Solutes and the host's own atoms diffusing along the coincidence interface of Ru(0001) with β-Si3N4(0001), in which the moving element changes", "Diffusion of Y along interfaces of Ru (hcp), in which the liner or cap changes"], "method": "Plane-wave PAW r²SCAN, at a cutoff of 510 eV, with no spin–orbit coupling, zero-point energy, tunnelling or entropy. The periodic cell has 318 sites and one defect, 13.5 Å from its images. Its size is fixed, as are the atoms at its second interface, 12.5 Å away. The perfect crystal's cell has 96 sites, and meshes that are about as dense. A learned potential proposed the defect's forms and the hops between them, some of several atoms at once, from 4.5 Å into the Ru, where heights are negative, to 1.0 Å beyond the interface. The guest wasn't tried on the sites of the Si3N4 or inside that, where it may lie lower. An optimiser of ours then relaxed on r²SCAN's forces the forms that might be lowest, and the forms and saddles of the lowest routes, aiming at 0.03 eV/Å, on 2 k-points and with a Gaussian smearing of 0.25 eV. Those runs had no spin. It passed by those of the host's hops that the potential, corrected by the case's DFT results, put about 0.3 eV or more under their route's top. For some lesser hop it found only a path that stays under the route's top, and no saddle. Hops in which atoms pass from site to site in a ring round the cell were left out. Each relaxed hop was traced from end to end, in steps that move no atom by more than about 1 Å, so a short one may have no points but its ends and its top. No frequencies were calculated. Each energy is a single point on 16 k-points, with a search for lower electronic states, extrapolated from a smearing of 0.15 eV. There the program solves a few k-points and interpolates to the rest, and the search's trials take a coarser mesh. The other methods are such single points on r²SCAN's deciding structures, on 16 k-points, scaled to their own volume of Ru: PBEsol (480 eV, lengths × 0.9954) and RPBE (480 eV, lengths × 1.0116). Lengths, charges and moments are r²SCAN's. A route is a chain of hops that carries Y on without end, at least partly along the named direction, and its migration barrier is its highest point over that defect's lowest form. A guest and its vacancy or extra atom travel together, within about half the cell's width, so routes on which they part are left out. Each activation energy counts from the lowest state in its own cell, so where the interface binds the mover it can have a higher one than the crystal and still carry more. An activation energy adds the cost of forming that defect from the lowest state of Y in the same cell, with the host's atoms taken from or given to the perfect crystal.", "known_errors": "In random cases without a gap, a second search, twice as hard and on another potential, changed the easiest direction's value by 0.03 eV on average (2% of the mean value), and by over 0.1 eV in 4 of 32, and the other direction's by 0.02 eV on average (1% of the mean value), and by over 0.1 eV in 3 of 32. In tests, mostly of metals' grain boundaries, a new search in a cell of about twice the area changed the easiest direction's value by 0.15 eV on average (8% of the mean value), and by over 0.1 eV in 7 of 12, and the other direction's by 0.13 eV on average (6% of the mean value), and by over 0.1 eV in 3 of 11. One ordered boundary or interface at 0 K isn't a real one, which is more disordered and has many routes.", "lab_check": "This sort missed its lab check, of activation energies along wires' interfaces. Differences between liners or caps were off by 0.39 eV, or 128% of their measured size. Real liners and caps are often amorphous, and ours are crystals.", "clean_interface": {"method": "r²SCAN", "surface_cells_of_wire_and_partner": [25, 3], "angle_between_their_shortest_lattice_vectors_deg": 30.0, "wire_strain_percent": 0, "partner_principal_strains_percent": [2.6, 2.6], "wire_thickness_A": 12.5, "partner_thickness_A": 12.0, "wire_atoms_in_a_full_layer": 25, "wire_atoms_added_at_the_interface": 0, "wires_outer_layers": [{"atoms": 25, "spacing_from_the_partners_first_layer_A": 2.01}], "pairs_across_the_interface": {"Ru-N": {"shortest_A": 2.09, "within_2.6_A": {"pairs_per_nm2": 11.4, "mean_A": 2.26}}, "Ru-Si": {"shortest_A": 2.3, "within_3.08_A": {"pairs_per_nm2": 17.1, "mean_A": 2.69}}}, "work_of_separation_J_m2": 2.63, "work_of_parting_one_layer_within_the_wire_J_m2": 5.14, "found_by": "learned potentials' searches over translations and the number of the wire's atoms, with the lowest forms relaxed in r²SCAN. The orientation and termination were chosen, and the interface was kept sharp."}, "in_the_perfect_crystal": [{"defect": "Y on a site", "searched": {"PET-MAD": {"starts": 5, "forms": 1}, "r²SCAN": {"forms": 1}}, "forms": [{"form": "A", "Y": {"neighbours_A": {"Ru": [2.75, 2.75, 2.75, 2.75, 2.75, 2.75, 2.79, 2.79, 2.79, 2.79, 2.79, 2.79]}, "next_atom_beyond_those_A": 3.77, "Voronoi_volume_A3": 15.0, "from_the_nearest_Ru_site_A": 0.0, "Bader_charge_e": 1.47}, "over_the_lowest_form_eV": {"r²SCAN": 0.0}}], "lowest_form_over_the_lowest_state_of_Y_here_eV": {"r²SCAN": 0.0, "PBEsol": 0.0, "RPBE": 0.0}}, {"defect": "Y in place of Ru, with one Ru vacancy", "searched": {"PET-MAD": {"starts": 40, "forms": 9, "paths": 31}, "r²SCAN": {"forms": 4, "paths": 3, "further_tops_looked_at": 1}}, "forms": [{"form": "A", "Y": {"neighbours_A": {"Ru": [2.54, 2.54, 2.54, 2.54]}, "next_atom_beyond_those_A": 3.01, "Voronoi_volume_A3": 18.3, "from_the_nearest_Ru_site_A": 1.24, "Bader_charge_e": 1.47}, "emptiest_Ru_site_before_it_was_emptied": {"neighbours_A": {"Ru": [2.64, 2.64, 2.64, 2.64, 2.64, 2.64, 2.7, 2.7, 2.7, 2.7, 2.7, 2.7]}, "next_atom_beyond_those_A": 3.78, "Voronoi_volume_A3": 13.5}, "nearest_atom_to_that_site_now_A": 1.4, "Y_to_that_A": 1.4, "over_the_lowest_form_eV": {"r²SCAN": 0.0}}, {"form": "B", "Y": {"neighbours_A": {"Ru": [2.64, 2.64, 2.67, 2.69, 2.76, 2.76, 2.92, 2.93, 2.96, 2.97, 3.16]}, "next_atom_beyond_those_A": 3.44, "Voronoi_volume_A3": 17.1, "from_the_nearest_Ru_site_A": 0.42, "Bader_charge_e": 1.5}, "emptiest_Ru_site_before_it_was_emptied": {"neighbours_A": {"Ru": [2.64, 2.64, 2.64, 2.64, 2.64, 2.64, 2.7, 2.7, 2.7, 2.7, 2.7, 2.7]}, "next_atom_beyond_those_A": 3.78, "Voronoi_volume_A3": 13.5}, "nearest_atom_to_that_site_now_A": 2.29, "Y_to_that_A": 2.29, "over_the_lowest_form_eV": {"r²SCAN": 0.1}}, {"form": "C", "Y": {"neighbours_A": {"Ru": [2.74, 2.74, 2.75, 2.75, 2.75, 2.75, 2.79, 2.79, 2.79, 2.8, 2.8, 2.8]}, "next_atom_beyond_those_A": 3.75, "Voronoi_volume_A3": 15.1, "from_the_nearest_Ru_site_A": 0.02, "Bader_charge_e": 1.47}, "emptiest_Ru_site_before_it_was_emptied": {"neighbours_A": {"Ru": [2.64, 2.64, 2.64, 2.64, 2.64, 2.64, 2.7, 2.7, 2.7, 2.7, 2.7, 2.7]}, "next_atom_beyond_those_A": 3.78, "Voronoi_volume_A3": 13.5}, "nearest_atom_to_that_site_now_A": 2.61, "Y_to_that_A": 4.67, "over_the_lowest_form_eV": {"r²SCAN": 0.8}}], "lowest_form_over_the_lowest_state_of_Y_here_eV": {"r²SCAN": 1.98, "PBEsol": 2.15, "RPBE": 1.87}, "main_hops": [{"hop": 1, "between_forms": ["B", "B"], "atoms_that_move_A": [["Y", 1.87]], "Y_at_the_top": {"neighbours_A": {"Ru": [2.51, 2.54, 2.54, 2.58, 2.97, 2.97, 2.97, 2.97]}, "next_atom_beyond_those_A": 3.5, "Voronoi_volume_A3": 18.2, "Bader_charge_e": 1.48}, "top_over_its_two_ends_eV": {"r²SCAN": [0.36, 0.36]}, "top_over_the_lowest_form_eV": {"r²SCAN": 0.46}}, {"hop": 2, "between_forms": ["B", "C"], "atoms_that_move_A": [["Ru", 2.59]], "Ru_at_the_top": {"neighbours_A": {"Ru": [2.4, 2.44, 2.45, 2.56, 2.82, 2.82, 2.9, 2.9]}, "next_atom_beyond_those_A": 3.21, "Voronoi_volume_A3": 16.8, "Bader_charge_e": 0.0}, "top_over_its_two_ends_eV": {"r²SCAN": [2.22, 1.53]}, "top_over_the_lowest_form_eV": {"r²SCAN": 2.33}}, {"hop": 3, "between_forms": ["B", "one that isn't listed"], "atoms_that_move_A": [["Ru", 2.56]], "Ru_at_the_top": {"neighbours_A": {"Ru": [2.39, 2.44, 2.44, 2.56, 2.78, 2.78, 2.85, 2.85]}, "next_atom_beyond_those_A": 3.27, "Voronoi_volume_A3": 16.6, "Bader_charge_e": -0.0}, "top_over_the_lowest_form_eV": {"r²SCAN": 2.34}}], "lowest_route_in_any_direction": {"hops_in_a_repeat": 6, "repeat_A": 2.7, "highest_hop": 3, "migration_barrier_eV": {"r²SCAN": 2.34, "PBEsol": 2.44, "RPBE": 2.15}}}, {"defect": "Y as an interstitial, or on a site beside an interstitial Ru atom", "not_calculated": "The learned potential put this defect's forms, and any routes that it found, over 1 eV above another's."}], "at_the_interface": [{"defect": "Y on a site", "searched": {"PET-MAD": {"starts": 34, "forms": 18}, "r²SCAN": {"forms": 1}}, "forms": [{"form": "A", "Y": {"height_A": -0.08, "neighbours_A": {"N": [2.41, 2.65, 2.66, 2.66], "Ru": [2.84, 2.84, 2.84, 2.91, 2.91, 2.91], "Si": [3.08, 3.08, 3.09]}, "next_atom_beyond_those_A": 3.33, "Voronoi_volume_A3": 16.3, "from_the_nearest_Ru_site_A": 0.94, "Bader_charge_e": 1.79}, "over_the_lowest_form_eV": {"r²SCAN": 0.0}}], "lowest_form_over_the_lowest_state_of_Y_here_eV": {"r²SCAN": 0.0, "PBEsol": 0.0, "RPBE": 0.0}}, {"defect": "Y in place of Ru, with one Ru vacancy", "searched": {"PET-MAD": {"starts": 292, "forms": 236, "paths": 271}, "r²SCAN": {"forms": 13, "paths": 7, "further_tops_looked_at": 4}}, "forms": [{"form": "A", "Y": {"height_A": -0.17, "neighbours_A": {"N": [2.44, 2.48, 2.72, 2.94], "Ru": [2.8, 2.82, 2.89, 2.91], "Si": [3.06]}, "next_atom_beyond_those_A": 3.11, "Voronoi_volume_A3": 17.6, "from_the_nearest_Ru_site_A": 0.9, "Bader_charge_e": 1.81}, "emptiest_Ru_site_before_it_was_emptied": {"height_A": -0.91, "neighbours_A": {"N": [2.38, 2.84], "Si": [2.49, 2.83], "Ru": [2.58, 2.6, 2.61, 2.68, 2.7, 2.71, 2.73, 2.83, 2.87]}, "next_atom_beyond_those_A": 3.63, "Voronoi_volume_A3": 13.4}, "nearest_atom_to_that_site_now_A": 2.44, "Y_to_that_A": 2.44, "over_the_lowest_form_eV": {"r²SCAN": 0.0}}, {"form": "B", "Y": {"height_A": -0.66, "neighbours_A": {"N": [2.23]}, "next_atom_beyond_those_A": 2.74, "Voronoi_volume_A3": 18.5, "from_the_nearest_Ru_site_A": 0.39, "Bader_charge_e": 1.67}, "emptiest_Ru_site_before_it_was_emptied": {"height_A": -1.18, "neighbours_A": {"Si": [2.3], "Ru": [2.5, 2.52, 2.55, 2.63, 2.64, 2.65, 2.67, 2.69, 2.83]}, "next_atom_beyond_those_A": 3.07, "Voronoi_volume_A3": 13.3}, "nearest_atom_to_that_site_now_A": 2.36, "Y_to_that_A": 2.5, "over_the_lowest_form_eV": {"r²SCAN": 2.27}}, {"form": "C", "Y": {"height_A": 1.32, "neighbours_A": {"N": [2.4, 2.41, 2.5, 2.58, 2.64, 2.68], "Ru": [2.72], "Si": [2.8, 2.92, 2.93, 2.95]}, "next_atom_beyond_those_A": 3.05, "Voronoi_volume_A3": 16.2, "from_the_nearest_Ru_site_A": 2.49, "Bader_charge_e": 1.9}, "emptiest_Ru_site_before_it_was_emptied": {"height_A": -0.93, "neighbours_A": {"N": [2.19], "Ru": [2.6, 2.62, 2.63, 2.64, 2.67, 2.71, 2.72, 2.73, 2.77]}, "next_atom_beyond_those_A": 3.14, "Voronoi_volume_A3": 14.1}, "nearest_atom_to_that_site_now_A": 2.29, "Y_to_that_A": 2.81, "over_the_lowest_form_eV": {"r²SCAN": 2.44}}], "lowest_form_over_the_lowest_state_of_Y_here_eV": {"r²SCAN": 0.71, "PBEsol": 0.88, "RPBE": 0.68}, "main_hops": [{"hop": 1, "between_forms": ["one that isn't listed", "B"], "atoms_that_move_A": [["Ru", 2.43]], "Ru_at_the_top": {"height_A": -1.06, "neighbours_A": {"Si": [2.28], "Ru": [2.45, 2.51, 2.53, 2.64], "N": [2.45]}, "next_atom_beyond_those_A": 2.96, "Voronoi_volume_A3": 15.4, "Bader_charge_e": -0.41}, "top_over_the_lowest_form_eV": {"r²SCAN": 3.25}}, {"hop": 2, "between_forms": ["B", "C"], "atoms_that_move_A": [["Y", 2.44]], "Y_at_the_top": {"height_A": 0.27, "neighbours_A": {"N": [2.25, 2.55, 2.9, 3.02], "Ru": [2.47, 2.84], "Si": [2.81, 2.9, 3.03]}, "next_atom_beyond_those_A": 3.36, "Voronoi_volume_A3": 19.4, "Bader_charge_e": 1.79}, "top_over_its_two_ends_eV": {"r²SCAN": [1.04, 0.87]}, "top_over_the_lowest_form_eV": {"r²SCAN": 3.31}}], "lowest_route_along_[2-1-10]": {"hops_in_a_repeat": 32, "repeat_A": {"[2-1-10]": 6.76, "[01-10]": 11.71}, "highest_hop": 2, "migration_barrier_eV": {"r²SCAN": 3.31, "PBEsol": 3.25, "RPBE": 3.15}}, "lowest_route_along_[01-10]": {"hops_in_a_repeat": 32, "repeat_A": {"[2-1-10]": 6.76, "[01-10]": 11.71}, "highest_hop": 2, "migration_barrier_eV": {"r²SCAN": 3.31, "PBEsol": 3.25, "RPBE": 3.15}}}, {"defect": "Y as an interstitial, or on a site beside an interstitial Ru atom", "not_calculated": "The learned potential put this defect's forms, and any routes that it found, over 1 eV above another's."}], "result": {"in the perfect crystal": {"carried_in_r²SCAN_by": "Y in place of Ru, with one Ru vacancy", "activation_energy_eV": {"r²SCAN": 4.32, "PBEsol": 4.6, "RPBE": 4.02}}, "along [2-1-10]": {"carried_in_r²SCAN_by": "Y in place of Ru, with one Ru vacancy", "activation_energy_eV": {"r²SCAN": 4.02, "PBEsol": 4.13, "RPBE": 3.82}}, "along [01-10]": {"carried_in_r²SCAN_by": "Y in place of Ru, with one Ru vacancy", "activation_energy_eV": {"r²SCAN": 4.02, "PBEsol": 4.13, "RPBE": 3.82}}, "segregation_energy_eV_negative_if_bound": {"r²SCAN": -4.09, "PBEsol": -4.0, "RPBE": -3.73}, "easiest_top_over_the_lowest_state_in_the_perfect_crystal_eV": {"r²SCAN": -0.07, "PBEsol": 0.13, "RPBE": 0.09}, "easiest_direction_less_the_perfect_crystal_eV": {"r²SCAN": -0.3, "PBEsol": -0.46, "RPBE": -0.2}, "agreement": "The methods agree on the sign. In r²SCAN, PBEsol and RPBE the activation energy is lower along the interface. They span 0.26 eV, or 57% of the largest.", "with_the_segregation_energy_counted": {"about": "That difference plus the segregation energy is the change in the activation energy of the flux of Y, while it's dilute and in equilibrium with the perfect crystal. A strongly bound one soon fills its sites, and then gains less.", "easiest_direction_less_the_perfect_crystal_eV": {"r²SCAN": -4.39, "PBEsol": -4.46, "RPBE": -3.93}, "agreement": "The methods agree on the sign. In r²SCAN, PBEsol and RPBE that flux has a lower activation energy along the interface. They span 0.53 eV, or 12% of the largest."}, "log10_rates": {"about": "The common logarithm of (kT/h) exp(−E/kT), per second, with that activation energy as E. The prefactor is assumed, and entropies and correlation are left out, so it may be off by a few powers of ten.", "at_100_C": {"easiest direction": {"r²SCAN": -41.4, "PBEsol": -42.9, "RPBE": -38.7, "spread": 4.2}, "perfect crystal": {"r²SCAN": -45.5, "PBEsol": -49.2, "RPBE": -41.4, "spread": 7.8}}, "at_400_C": {"easiest direction": {"r²SCAN": -17.0, "PBEsol": -17.8, "RPBE": -15.5, "spread": 2.3}, "perfect crystal": {"r²SCAN": -19.2, "PBEsol": -21.3, "RPBE": -17.0, "spread": 4.3}}}}, "structures": {"of": "Y in place of Ru, with one Ru vacancy, at the interface, relaxed in r²SCAN", "cell_A": [[13.5215, 0.0, 0.0], [-6.7608, 11.71, 0.0], [0.0, 0.0, 24.551]], "interface_at_z_A": 12.28, "symbols": "Si Si Si N N N N Si Si Si N N N N Si Si Si N N N N Si Si Si N N N N Si Si Si N N N N Si Si Si N N N N Ru Ru Ru Ru Ru Ru Ru Ru Ru Ru Ru Ru Ru Ru Ru Ru Ru Ru Ru Ru Ru Ru Ru Ru Ru Si Si Si N N N N Si Si Si N N N N Si Si Si N N N N Si Si Si N N N N Si Si Si N N N N Si Si Si N N N N Si Si Si N N N N Si Si Si N N N N Si Si Si N N N N Si Si Si N N N N Si Si Si N N N N Si Si Si N N N N Si Si Si N N N N Si Si Si N N N N Si Si Si N N N N Si Si Si N N N N Si Si Si N N N N Si Si Si N N N N Ru Ru Ru Ru Ru Ru Ru Ru Ru Ru Ru Ru Ru Ru Ru Ru Ru Ru Ru Ru Ru Ru Ru Ru Ru Ru Ru Ru Ru Ru Ru Ru Ru Ru Ru Ru Ru Ru Ru Ru Ru Ru Ru Ru Ru Ru Ru Ru Ru Ru Ru Ru Ru Ru Ru Ru Ru Ru Ru Ru Ru Ru Ru Ru Ru Ru Ru Ru Ru Ru Ru Ru Ru Ru Ru Ru Ru Ru Ru Ru Ru Ru Ru Ru Ru Ru Ru Ru Ru Ru Ru Ru Ru Ru Ru Ru Ru Ru Ru Ru Ru Ru Ru Ru Ru Ru Ru Ru Ru Ru Ru Ru Ru Ru Ru Ru Ru Ru Ru Ru Ru Ru Ru Y", "lowest_form_A": [[5.56, 6.4, 21.94], [5.19, 9.4, 21.88], [2.72, 7.6, 21.95], [4.49, 7.79, 22.01], [11.28, 1.07, 21.82], [6.95, 1.43, 21.82], [2.04, 9.21, 21.82], [-1.22, 10.32, 21.88], [5.22, 1.65, 21.95], [-4.0, 11.5, 21.94], [4.5, 0.03, 22.01], [4.53, 5.0, 21.82], [0.17, 5.33, 21.82], [2.06, 1.39, 21.82], [-1.19, 2.46, 21.95], [-1.56, 5.52, 21.94], [9.54, 3.7, 21.88], [-2.23, 3.9, 22.01], [-2.26, 8.89, 21.8], [6.95, 9.22, 21.8], [8.83, 5.32, 21.8], [7.97, 1.47, 23.22], [1.5, 10.07, 23.22], [10.8, 0.17, 23.22], [9.01, 0.0, 23.22], [2.04, 6.82, 23.37], [6.61, 6.43, 23.38], [4.72, 10.33, 23.2], [1.08, 5.34, 23.28], [1.6, 2.17, 23.28], [4.08, 4.2, 23.28], [2.25, 3.9, 23.21], [-4.5, 10.58, 23.38], [-0.18, 10.26, 23.2], [4.88, 2.63, 23.37], [7.9, 9.18, 23.23], [8.38, 6.16, 23.23], [-2.76, 8.08, 23.23], [-4.51, 7.81, 23.18], [8.97, 2.83, 23.2], [-0.17, 2.26, 23.37], [-2.11, 6.41, 23.38], [4.95, 10.17, 0.68], [10.39, 0.82, 0.84], [9.0, 3.11, 0.68], [7.59, 5.4, 0.71], [6.31, 7.77, 0.62], [-5.88, 10.24, 0.71], [-0.46, 0.89, 0.66], [-1.81, 3.14, 0.74], [-3.13, 5.49, 0.62], [-4.51, 7.81, 0.79], [-3.19, 10.16, 0.62], [2.24, 0.79, 0.64], [0.85, 3.18, 0.82], [-0.44, 5.47, 0.64], [-1.72, 7.78, 0.71], [-0.43, 10.15, 0.68], [4.94, 0.76, 0.74], [3.58, 3.05, 0.82], [2.33, 5.48, 0.82], [1.0, 7.76, 0.66], [2.27, 10.11, 0.84], [7.61, 0.78, 0.84], [6.22, 3.07, 0.66], [4.96, 5.45, 0.64], [3.63, 7.81, 0.74], [5.62, 6.33, 13.27], [5.34, 9.49, 13.32], [2.88, 7.54, 13.33], [4.64, 7.84, 13.36], [11.33, 1.17, 13.32], [6.86, 1.39, 13.31], [2.15, 9.09, 13.32], [-1.14, 10.17, 13.3], [5.14, 1.56, 13.32], [-4.04, 11.49, 13.28], [-2.24, 11.58, 13.35], [4.48, 4.97, 13.23], [0.32, 5.3, 13.26], [2.11, 1.45, 13.25], [-1.09, 2.48, 13.27], [-1.41, 5.54, 13.23], [9.54, 3.69, 13.28], [11.34, 3.92, 13.24], [-2.13, 8.76, 13.21], [7.04, 9.31, 13.24], [8.77, 5.24, 13.22], [7.96, 1.39, 14.61], [1.61, 10.05, 14.63], [10.79, 0.23, 14.63], [9.04, -0.02, 14.55], [2.33, 6.71, 14.76], [6.58, 6.33, 14.72], [4.77, 10.34, 14.71], [1.24, 5.36, 14.71], [1.59, 2.26, 14.7], [4.04, 4.09, 14.67], [2.28, 3.9, 14.57], [-4.5, 10.66, 14.74], [-0.14, 10.22, 14.7], [4.7, 2.47, 14.74], [8.04, 9.22, 14.64], [8.32, 6.17, 14.62], [-2.7, 7.92, 14.61], [-4.46, 7.78, 14.57], [9.02, 2.82, 14.68], [-0.14, 2.47, 14.74], [-1.96, 6.35, 14.69], [5.58, 6.37, 16.14], [5.27, 9.43, 16.12], [2.79, 7.62, 16.17], [4.55, 7.81, 16.12], [11.29, 1.04, 16.11], [7.01, 1.43, 16.1], [2.06, 9.22, 16.12], [-1.18, 10.25, 16.11], [5.26, 1.6, 16.15], [-3.97, 11.51, 16.16], [4.55, -0.02, 16.11], [4.54, 4.93, 16.12], [0.25, 5.34, 16.14], [2.06, 1.41, 16.14], [-1.19, 2.46, 16.14], [-1.51, 5.49, 16.13], [9.53, 3.7, 16.11], [11.29, 3.88, 16.1], [-2.22, 8.81, 16.07], [7.02, 9.23, 16.09], [8.81, 5.31, 16.09], [7.99, 1.42, 17.54], [1.56, 10.09, 17.54], [10.79, 0.18, 17.54], [9.03, -0.01, 17.53], [2.27, 6.76, 17.6], [6.56, 6.35, 17.58], [4.77, 10.28, 17.55], [1.24, 5.33, 17.57], [1.55, 2.28, 17.57], [4.04, 4.08, 17.56], [2.28, 3.9, 17.54], [-4.49, 10.66, 17.58], [-0.2, 10.25, 17.55], [4.76, 2.47, 17.58], [8.0, 9.22, 17.53], [8.32, 6.18, 17.52], [-2.73, 7.98, 17.52], [-4.49, 7.79, 17.52], [9.02, 2.86, 17.55], [-0.2, 2.45, 17.58], [-2.0, 6.37, 17.56], [5.56, 6.38, 19.02], [5.24, 9.42, 18.99], [2.76, 7.62, 19.04], [4.52, 7.8, 19.03], [11.3, 1.03, 18.98], [7.0, 1.45, 18.98], [2.03, 9.22, 18.99], [-1.2, 10.28, 18.99], [5.24, 1.61, 19.03], [-4.0, 11.51, 19.03], [4.52, -0.0, 19.03], [4.54, 4.93, 18.99], [0.23, 5.35, 19.0], [2.03, 1.41, 19.0], [-1.2, 2.47, 19.03], [-1.53, 5.52, 19.02], [9.53, 3.71, 18.99], [-2.24, 3.9, 19.02], [-2.22, 8.83, 18.96], [7.0, 9.25, 18.97], [8.79, 5.32, 18.97], [7.98, 1.44, 20.41], [1.53, 10.09, 20.41], [10.78, 0.18, 20.41], [9.02, -0.0, 20.44], [2.25, 6.76, 20.48], [6.55, 6.37, 20.47], [4.74, 10.27, 20.42], [1.22, 5.33, 20.43], [1.54, 2.29, 20.43], [4.02, 4.09, 20.42], [2.26, 3.9, 20.44], [-4.5, 10.66, 20.47], [-0.23, 10.28, 20.42], [4.74, 2.48, 20.47], [7.98, 9.23, 20.4], [8.3, 6.19, 20.4], [-2.75, 7.99, 20.39], [-4.5, 7.8, 20.42], [9.02, 2.86, 20.42], [-0.21, 2.46, 20.47], [-2.02, 6.38, 20.46], [3.63, 10.94, 2.86], [8.99, 1.59, 2.86], [7.64, 3.89, 2.76], [6.3, 6.27, 2.84], [4.98, 8.6, 2.74], [6.3, 10.95, 2.76], [11.73, 1.58, 2.78], [10.34, 3.92, 2.74], [9.01, 6.2, 2.76], [7.62, 8.62, 2.76], [-4.49, 10.92, 2.85], [0.91, 1.54, 2.78], [-0.5, 3.95, 2.81], [-1.83, 6.24, 2.84], [-3.12, 8.61, 2.76], [-1.81, 10.9, 2.74], [3.59, 1.51, 2.8], [2.25, 3.91, 2.83], [0.87, 6.25, 2.78], [-0.44, 8.59, 2.76], [0.89, 10.9, 2.86], [6.28, 1.57, 2.79], [4.96, 3.93, 2.78], [3.65, 6.26, 2.81], [2.25, 8.57, 2.79], [4.96, 10.14, 4.92], [10.36, 0.8, 4.92], [9.0, 3.15, 4.91], [7.65, 5.46, 4.9], [6.29, 7.82, 4.92], [7.64, 10.16, 4.9], [-0.47, 0.79, 4.93], [11.7, 3.13, 4.93], [10.35, 5.46, 4.92], [-4.52, 7.81, 4.9], [-3.16, 10.15, 4.92], [2.24, 0.79, 4.92], [0.88, 3.12, 4.92], [-0.46, 5.48, 4.93], [-1.81, 7.82, 4.9], [-0.48, 10.15, 4.92], [4.95, 0.78, 4.93], [3.6, 3.13, 4.93], [2.24, 5.48, 4.94], [0.89, 7.82, 4.92], [2.25, 10.14, 4.92], [7.63, 0.79, 4.92], [6.3, 3.13, 4.92], [4.95, 5.47, 4.93], [3.6, 7.82, 4.93], [3.59, 10.93, 7.07], [9.0, 1.58, 7.07], [7.66, 3.91, 7.06], [6.3, 6.25, 7.09], [4.93, 8.6, 7.06], [6.29, 10.93, 7.06], [11.72, 1.55, 7.06], [10.36, 3.9, 7.07], [9.0, 6.27, 7.04], [7.66, 8.59, 7.04], [-4.53, 10.95, 7.09], [0.88, 1.58, 7.08], [-0.46, 3.92, 7.08], [-1.81, 6.27, 7.09], [-3.19, 8.6, 7.04], [-1.82, 10.96, 7.06], [3.59, 1.59, 7.09], [2.23, 3.92, 7.09], [0.88, 6.26, 7.1], [-0.47, 8.61, 7.06], [0.88, 10.95, 7.07], [6.3, 1.6, 7.09], [4.94, 3.91, 7.08], [3.57, 6.25, 7.09], [2.22, 8.59, 7.08], [4.92, 10.15, 9.2], [10.34, 0.78, 9.2], [9.0, 3.12, 9.19], [7.72, 5.47, 9.15], [6.31, 7.83, 9.14], [7.61, 10.1, 9.15], [-0.46, 0.75, 9.24], [-1.75, 3.09, 9.15], [10.33, 5.5, 9.14], [-4.53, 7.82, 9.22], [-3.18, 10.14, 9.15], [2.22, 0.84, 9.18], [0.85, 3.11, 9.21], [-0.45, 5.45, 9.2], [-1.85, 7.9, 9.14], [-0.47, 10.19, 9.19], [4.95, 0.86, 9.2], [3.58, 3.18, 9.26], [2.17, 5.45, 9.27], [0.84, 7.85, 9.22], [2.22, 10.16, 9.2], [7.65, 0.81, 9.2], [6.32, 3.17, 9.23], [4.92, 5.46, 9.17], [3.52, 7.79, 9.2], [3.53, 10.96, 11.24], [9.03, 1.53, 11.25], [7.7, 4.01, 11.3], [6.36, 6.28, 11.11], [4.89, 8.48, 11.22], [6.35, 10.84, 11.3], [11.7, 1.4, 11.27], [10.58, 3.92, 11.16], [9.03, 6.2, 11.31], [7.6, 8.59, 11.31], [-4.55, 10.92, 11.12], [0.87, 1.44, 11.41], [-1.88, 6.32, 11.12], [-3.14, 8.64, 11.3], [-1.9, 11.05, 11.21], [3.59, 1.63, 11.31], [0.74, 6.33, 11.33], [-0.57, 8.62, 11.32], [0.92, 11.0, 11.25], [6.4, 1.66, 11.28], [5.0, 3.99, 11.33], [3.53, 6.22, 11.32], [2.11, 8.65, 11.28], [1.97, 3.92, 12.1]], "top_of_the_easiest_route_A": [[5.56, 6.4, 21.94], [5.19, 9.4, 21.88], [2.72, 7.6, 21.95], [4.49, 7.79, 22.01], [11.28, 1.07, 21.82], [6.95, 1.43, 21.82], [2.04, 9.21, 21.82], [-1.22, 10.32, 21.88], [5.22, 1.65, 21.95], [-4.0, 11.5, 21.94], [4.5, 0.03, 22.01], [4.53, 5.0, 21.82], [0.17, 5.33, 21.82], [2.06, 1.39, 21.82], [-1.19, 2.46, 21.95], [-1.56, 5.52, 21.94], [9.54, 3.7, 21.88], [-2.23, 3.9, 22.01], [-2.26, 8.89, 21.8], [6.95, 9.22, 21.8], [8.83, 5.32, 21.8], [7.97, 1.47, 23.22], [1.5, 10.07, 23.22], [10.8, 0.17, 23.22], [9.01, 0.0, 23.22], [2.04, 6.82, 23.37], [6.61, 6.43, 23.38], [4.72, 10.33, 23.2], [1.08, 5.34, 23.28], [1.6, 2.17, 23.28], [4.08, 4.2, 23.28], [2.25, 3.9, 23.21], [-4.5, 10.58, 23.38], [-0.18, 10.26, 23.2], [4.88, 2.63, 23.37], [7.9, 9.18, 23.23], [8.38, 6.16, 23.23], [-2.76, 8.08, 23.23], [-4.51, 7.81, 23.18], [8.97, 2.83, 23.2], [-0.17, 2.26, 23.37], [-2.11, 6.41, 23.38], [4.95, 10.17, 0.68], [10.39, 0.82, 0.84], [9.0, 3.11, 0.68], [7.59, 5.4, 0.71], [6.31, 7.77, 0.62], [-5.88, 10.24, 0.71], [-0.46, 0.89, 0.66], [-1.81, 3.14, 0.74], [-3.13, 5.49, 0.62], [-4.51, 7.81, 0.79], [-3.19, 10.16, 0.62], [2.24, 0.79, 0.64], [0.85, 3.18, 0.82], [-0.44, 5.47, 0.64], [-1.72, 7.78, 0.71], [-0.43, 10.15, 0.68], [4.94, 0.76, 0.74], [3.58, 3.05, 0.82], [2.33, 5.48, 0.82], [1.0, 7.76, 0.66], [2.27, 10.11, 0.84], [7.61, 0.78, 0.84], [6.22, 3.07, 0.66], [4.96, 5.45, 0.64], [3.63, 7.81, 0.74], [5.7, 6.4, 13.28], [5.44, 9.55, 13.27], [2.96, 7.57, 13.32], [4.72, 7.91, 13.35], [11.61, 1.18, 13.34], [6.97, 1.42, 13.27], [2.27, 9.14, 13.32], [-0.91, 10.15, 13.27], [5.25, 1.59, 13.33], [-3.68, 11.4, 13.3], [-1.98, 11.56, 13.42], [4.57, 5.06, 13.22], [0.21, 5.28, 13.22], [2.41, 1.32, 13.36], [-1.19, 2.74, 13.35], [-1.52, 5.63, 13.27], [9.4, 3.76, 13.31], [11.16, 4.04, 13.38], [-2.03, 8.81, 13.22], [7.15, 9.38, 13.26], [8.69, 5.31, 13.25], [8.03, 1.4, 14.61], [1.73, 10.08, 14.64], [10.9, 0.26, 14.62], [9.15, 0.02, 14.54], [2.34, 6.72, 14.72], [6.63, 6.41, 14.76], [4.87, 10.38, 14.69], [1.28, 5.31, 14.61], [1.77, 2.3, 14.67], [4.1, 4.14, 14.62], [2.36, 3.92, 14.52], [-4.37, 10.63, 14.72], [-0.02, 10.21, 14.74], [4.8, 2.52, 14.73], [8.12, 9.22, 14.66], [8.36, 6.22, 14.66], [-2.64, 8.0, 14.63], [-4.39, 7.8, 14.59], [9.03, 2.84, 14.71], [-0.03, 2.48, 14.7], [-1.94, 6.42, 14.75], [5.61, 6.4, 16.15], [5.31, 9.44, 16.1], [2.82, 7.62, 16.15], [4.58, 7.83, 16.11], [11.37, 1.06, 16.11], [7.07, 1.42, 16.1], [2.15, 9.24, 16.13], [-1.1, 10.28, 16.11], [5.32, 1.63, 16.14], [-3.9, 11.52, 16.15], [4.62, 0.01, 16.11], [4.59, 4.96, 16.1], [0.31, 5.33, 16.09], [2.12, 1.42, 16.14], [-1.1, 2.46, 16.14], [-1.45, 5.52, 16.14], [9.59, 3.71, 16.12], [11.37, 3.89, 16.09], [-2.16, 8.86, 16.09], [7.08, 9.26, 16.09], [8.86, 5.33, 16.1], [8.04, 1.43, 17.54], [1.61, 10.1, 17.55], [10.84, 0.2, 17.53], [9.09, 0.0, 17.53], [2.3, 6.77, 17.58], [6.6, 6.37, 17.59], [4.82, 10.3, 17.54], [1.28, 5.33, 17.54], [1.61, 2.29, 17.57], [4.08, 4.1, 17.54], [2.32, 3.9, 17.52], [-4.45, 10.68, 17.58], [-0.15, 10.26, 17.57], [4.81, 2.49, 17.57], [8.04, 9.24, 17.54], [8.36, 6.19, 17.54], [-2.68, 8.0, 17.52], [-4.44, 7.81, 17.52], [9.07, 2.87, 17.55], [-0.15, 2.46, 17.59], [-1.95, 6.38, 17.57], [5.59, 6.38, 19.02], [5.26, 9.43, 18.98], [2.79, 7.62, 19.03], [4.55, 7.81, 19.03], [11.33, 1.04, 18.98], [7.03, 1.45, 18.97], [2.06, 9.23, 18.99], [-1.17, 10.29, 18.99], [5.27, 1.62, 19.02], [-3.96, 11.52, 19.03], [4.55, 0.0, 19.03], [4.56, 4.94, 18.98], [0.26, 5.35, 18.97], [2.06, 1.42, 19.0], [-1.17, 2.48, 19.02], [-1.5, 5.52, 19.02], [9.55, 3.72, 19.0], [-2.21, 3.91, 19.02], [-2.2, 8.84, 18.96], [7.03, 9.26, 18.96], [8.82, 5.33, 18.98], [8.0, 1.44, 20.41], [1.55, 10.1, 20.41], [10.8, 0.18, 20.4], [9.03, 0.0, 20.44], [2.26, 6.76, 20.47], [6.56, 6.38, 20.47], [4.76, 10.28, 20.41], [1.23, 5.33, 20.42], [1.56, 2.29, 20.43], [4.03, 4.1, 20.41], [2.27, 3.91, 20.44], [-4.49, 10.66, 20.47], [-0.21, 10.28, 20.43], [4.76, 2.49, 20.46], [7.99, 9.23, 20.4], [8.32, 6.2, 20.4], [-2.73, 7.99, 20.39], [-4.49, 7.81, 20.42], [9.04, 2.87, 20.42], [-0.2, 2.47, 20.48], [-2.01, 6.38, 20.46], [3.62, 10.94, 2.86], [8.98, 1.58, 2.86], [7.63, 3.89, 2.76], [6.3, 6.27, 2.84], [4.97, 8.6, 2.74], [6.29, 10.95, 2.76], [11.72, 1.58, 2.79], [10.33, 3.92, 2.74], [8.99, 6.21, 2.76], [7.61, 8.62, 2.76], [-4.51, 10.92, 2.86], [0.9, 1.54, 2.79], [-0.51, 3.94, 2.8], [-1.85, 6.24, 2.84], [-3.14, 8.61, 2.76], [-1.82, 10.9, 2.74], [3.58, 1.51, 2.81], [2.24, 3.9, 2.82], [0.86, 6.24, 2.78], [-0.45, 8.59, 2.77], [0.87, 10.9, 2.86], [6.27, 1.57, 2.79], [4.95, 3.92, 2.78], [3.64, 6.26, 2.81], [2.24, 8.57, 2.78], [4.93, 10.13, 4.92], [10.33, 0.8, 4.93], [8.98, 3.15, 4.92], [7.63, 5.46, 4.91], [6.27, 7.82, 4.91], [7.62, 10.16, 4.93], [-0.49, 0.78, 4.94], [11.67, 3.12, 4.95], [10.32, 5.46, 4.92], [-4.54, 7.81, 4.93], [-3.18, 10.14, 4.92], [2.22, 0.78, 4.92], [0.85, 3.12, 4.92], [-0.49, 5.47, 4.91], [-1.84, 7.82, 4.91], [-0.51, 10.14, 4.93], [4.92, 0.77, 4.96], [3.58, 3.12, 4.94], [2.22, 5.48, 4.92], [0.86, 7.8, 4.93], [2.22, 10.13, 4.92], [7.61, 0.78, 4.92], [6.27, 3.12, 4.93], [4.93, 5.47, 4.91], [3.56, 7.81, 4.93], [3.51, 10.93, 7.06], [8.96, 1.57, 7.07], [7.62, 3.9, 7.05], [6.27, 6.25, 7.08], [4.88, 8.57, 7.05], [6.25, 10.92, 7.08], [11.67, 1.55, 7.08], [10.32, 3.89, 7.08], [8.97, 6.27, 7.05], [7.62, 8.6, 7.06], [-4.56, 10.94, 7.09], [0.86, 1.56, 7.11], [-0.49, 3.9, 7.09], [-1.86, 6.26, 7.09], [-3.23, 8.6, 7.06], [-1.88, 10.93, 7.09], [3.55, 1.58, 7.11], [2.2, 3.9, 7.05], [0.85, 6.24, 7.09], [-0.52, 8.6, 7.08], [0.82, 10.93, 7.08], [6.24, 1.58, 7.1], [4.9, 3.91, 7.09], [3.53, 6.24, 7.08], [2.17, 8.58, 7.08], [4.78, 10.1, 9.1], [10.27, 0.76, 9.19], [8.96, 3.11, 9.2], [7.67, 5.46, 9.14], [6.24, 7.84, 9.13], [7.64, 10.14, 9.19], [-0.48, 0.77, 9.21], [-1.8, 3.09, 9.21], [10.3, 5.47, 9.15], [-4.57, 7.82, 9.25], [-3.3, 10.15, 9.21], [2.19, 0.78, 9.2], [0.83, 3.06, 9.22], [-0.5, 5.47, 9.17], [-1.91, 7.88, 9.16], [-0.55, 10.16, 9.23], [4.86, 0.85, 9.26], [3.58, 3.15, 9.26], [2.15, 5.48, 9.27], [0.78, 7.8, 9.24], [2.11, 10.14, 9.2], [7.59, 0.79, 9.18], [6.27, 3.18, 9.22], [4.89, 5.47, 9.16], [3.45, 7.75, 9.2], [3.41, 10.92, 11.22], [8.93, 1.5, 11.25], [7.62, 4.01, 11.28], [6.36, 6.31, 11.1], [4.78, 8.43, 11.21], [6.02, 10.7, 11.09], [11.59, 1.45, 11.23], [10.43, 3.91, 11.23], [8.99, 6.18, 11.31], [7.56, 8.62, 11.32], [-0.37, 3.83, 11.37], [-1.92, 6.3, 11.13], [-3.22, 8.64, 11.36], [-2.08, 11.06, 11.27], [3.56, 1.75, 11.44], [2.16, 3.86, 11.24], [0.76, 6.22, 11.35], [-0.62, 8.57, 11.35], [0.75, 10.96, 11.3], [6.34, 1.68, 11.24], [4.96, 4.02, 11.34], [3.48, 6.12, 11.4], [2.05, 8.65, 11.3], [0.44, 0.6, 12.54]]}, "run_times": ["search for forms and paths on the learned potential PET-MAD, 14 runs (95 to 318 atoms): 2 to 6,922 s each on 8 vCPUs (AMD EPYC, AMD EPYC 9755, Intel Xeon).", "search for forms and paths on the learned potential PET-MAD, 2 runs (317 to 319 atoms): 17,563 to 19,221 s each on 16 vCPUs (Intel Xeon 6975P-C, Intel Xeon Platinum 8488C).", "force constants on the learned potential PET-MAD, from which DFT's optimiser starts, 7 runs (317 to 318 atoms): 153 to 972 s each on 8 vCPUs (AMD EPYC 9755).", "r²SCAN relaxations of forms, paths and saddles in the DFT code, 10 runs (317 to 318 atoms): 24 to 245 s each on one H100.", "r²SCAN single point, with a search for lower electronic states, in the DFT code, 6 runs (317 to 318 atoms): 105 to 118 s each on one H100.", "PBEsol stresses of the perfect crystal, for its lattice, in the DFT code (2 atoms): 13 s on 16 vCPUs (AMD EPYC).", "PBEsol single point, with a search for lower electronic states, in the DFT code, 3 runs (317 to 318 atoms): 54 to 64 s each on one H100.", "RPBE stresses of the perfect crystal, for its lattice, in the DFT code (2 atoms): 13 s on 16 vCPUs (AMD EPYC).", "RPBE single point, with a search for lower electronic states, in the DFT code, 3 runs (317 to 318 atoms): 58 to 63 s each on one H100.", "r²SCAN single point, with a search for lower electronic states, in the DFT code (318 atoms): 100 s on one H200.", "PBEsol single point, with a search for lower electronic states, in the DFT code (318 atoms): 60 s on one H200.", "RPBE single point, with a search for lower electronic states, in the DFT code (318 atoms): 60 s on one H200.", "r²SCAN relaxations of forms, paths and saddles in the DFT code, 8 runs (95 to 96 atoms): 290 to 1,494 s each on 8 vCPUs (AMD EPYC 9755).", "r²SCAN single point, with a search for lower electronic states, in the DFT code, 8 runs (95 to 96 atoms): 584 to 1,782 s each on 8 vCPUs (AMD EPYC, AMD EPYC 9755).", "PBEsol single point, with a search for lower electronic states, in the DFT code, 5 runs (95 to 96 atoms): 355 to 871 s each on 8 vCPUs (AMD EPYC, AMD EPYC 9755).", "RPBE single point, with a search for lower electronic states, in the DFT code, 5 runs (95 to 96 atoms): 338 to 752 s each on 8 vCPUs (AMD EPYC, AMD EPYC 9755)."]}